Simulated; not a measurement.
{"formula": "In3Sn3Bi", "space_group": "P-1", "property": "relaxed structure and formation energy", "method": {"name": "r²SCAN", "program": "dft", "known_error": "On alloys and other crystals with few anions or none in our tests, it missed measured formation enthalpies by 0.05 eV per atom and volumes by 1.5% on average. Its competing phases and elements may have used any of our builds. Put on one zero, their energies agreed within 0.13 meV per atom in nine of ten, but about one magnetic run in fifty ended in another state."}, "notes": ["DFT took every step of the relaxation. No distortion of lower symmetry was looked for, except any that an order of spins or orbitals brings, so the crystal may be unstable against one.", "The hull is built from a list of measured and predicted phases of these elements, in the same method. Most of those were relaxed by a learned potential and then loosely by DFT, which in a few left the potential's cell as it was.", "Without spin–orbit coupling, which lowers free atoms of Tl, Pb, Bi and Po, the cohesive energy is too high.", "The states at the Fermi level are averaged over about 0.1 eV.", "A label such as In1 counts that element's sites, in the structure's order.", "The crystal's structure is within 0.1 Å of space group C2/m.", "The formation energy is relative to tetragonal In, grey Sn and rhombohedral Bi.", "Our list of phases has no other structure of this formula, so none was compared.", "r²SCAN puts grey tin, the reference for Sn, about 0.1 eV per atom too far below white tin, the metal (against the real difference in Mehl et al., arXiv:2010.07168). So a metal's formation energy can be about 0.1 eV too high for each Sn atom, as our fit to measured intermetallics also finds, with a wide scatter. That changes its energy above the hull only where elemental Sn is a competing phase."], "caution": "Some of these results are doubtful; see the notes after them.", "structure": {"cell": {"a": 6.122, "b": 9.03, "c": 8.725, "alpha": 118.08, "beta": 89.94, "gamma": 109.75}, "sites": [["In", "2i", -0.0367, 0.4275, 0.2871], ["In", "2i", 0.2451, -0.0098, 0.9903], ["In", "2i", 0.1047, 0.7091, 0.1437], ["Sn", "2i", 0.1745, 0.8477, 0.5648], ["Sn", "2i", 0.3877, 0.2764, 0.8594], ["Sn", "2i", 0.5364, 0.5714, 0.7315], ["Bi", "2i", 0.3232, 0.1489, 0.4232]], "relaxed_in": "r²SCAN", "before_relaxation": {"source": "a calculated one from the Alexandria database", "space_group": "P-1", "cell": {"a": 6.12, "b": 8.403, "c": 8.781, "alpha": 113.07, "beta": 92.48, "gamma": 98.12}, "sites": [["In", "2i", 0.0912, 0.4577, 0.312], ["In", "2i", 0.222, 0.0369, 0.9416], ["In", "2i", 0.2819, 0.8378, 0.1887], ["Sn", "2i", 0.1888, 0.8626, 0.5622], ["Sn", "2i", 0.2381, 0.4172, 0.9424], ["Sn", "2i", 0.4441, 0.6748, 0.7707], ["Bi", "2i", 0.3346, 0.2436, 0.5417]]}}, "values": {"formation_energy_eV_per_atom": 0.075, "energy_above_hull_meV_per_atom": 105, "cohesive_energy_eV_per_atom": 2.68, "band_gap_eV": 0.0, "states_at_fermi_level_per_eV_per_atom": 0.48, "unenhanced_sommerfeld_coefficient_mJ_per_K2_per_mol_of_atoms": 1.12, "density_g_per_cm3": 7.68, "volume_Å3_per_atom": 28.09, "magnetic_order": "none", "formation_energy_with_spin_orbit_eV_per_atom": 0.076, "band_gap_with_spin_orbit_eV": 0.0, "states_at_fermi_level_with_spin_orbit_per_eV_per_atom": 0.46, "dimensions_of_bonding": 3, "is_polar": false, "nearest_neighbours_Å": {"In–Sn": 3.06, "Sn–Bi": 3.06, "In–In": 3.07}, "neighbours": {"In1": "4 Sn at 3.06 to 3.19 Å and 4 In at 3.14 to 3.33 Å", "In2": "4 In (2 at 3.07, 1 at 3.14 and 1 at 3.27 Å), 3 Sn (1 at 3.16 and 2 at 3.28 Å) and 1 Bi at 3.32 Å", "In3": "3 Sn (1 at 3.06, 1 at 3.07 and 1 at 3.25 Å), 4 In at 3.16 to 3.33 Å and 1 Bi at 3.29 Å", "Sn1": "3 Bi (1 at 3.06, 1 at 3.07 and 1 at 3.35 Å), 4 In at 3.16 to 3.28 Å and 1 Sn at 3.24 Å", "Sn2": "3 In (1 at 3.06, 1 at 3.07 and 1 at 3.16 Å), 4 Sn at 3.13 to 3.34 Å and 1 Bi at 3.40 Å", "Sn3": "3 In (1 at 3.06, 1 at 3.07 and 1 at 3.28 Å), 3 Sn (1 at 3.13, 1 at 3.21 and 1 at 3.59 Å) and 2 Bi at 3.24 and 3.27 Å", "Bi": "6 Sn at 3.06 to 3.40 Å and 2 In at 3.29 and 3.32 Å"}, "lowest_mixture_of_other_formulas": [{"formula": "Sn", "share_of_atoms": 0.429}, {"formula": "InBi", "space_group": "F-43m", "share_of_atoms": 0.286, "formation_energy_eV_per_atom": -0.087, "structure_is_from": "the Materials Project"}, {"formula": "In", "space_group": "Cmce", "share_of_atoms": 0.286, "formation_energy_eV_per_atom": -0.019, "lies_below_the_elements_reference": true, "structure_is_by_analogy": true}], "energy_above_that_mixture_meV_per_atom": 105}, "notes_on_the_results": {"notes": ["The values with spin–orbit coupling rest on a further run, with no atom moved. All the others leave it out. The coupling's change in the states at the Fermi level is only rough, above all near a band's edge, since its tetrahedra aren't corrected for the bands' curvature.", "The crystal's relaxation moved far from the starting structure.", "Started from a learned potential's guess instead, DFT relaxes the crystal into another form, which isn't clearly lower.", "The InBi in the mixture lies 63 meV per atom below a measured form, which is in space group P4/nmm (COD 9008957).", "No moments survive from a start with parallel spins."]}, "run_times": {"relaxation_and_ground_state": ["The learned potential PET-MAD, first guess at the structure, which DFT may not use (14 atoms): 21 s on 4 vCPUs (AMD EPYC).", "r²SCAN single point, 7 runs (14 atoms): from 9 s (80 k-points, light settings) to 24 s (96 k-points, spin-polarised, light settings) on 16 vCPUs, summing to 1.8 min.", "r²SCAN relaxation, 7 runs (14 atoms): from 5 s (45 k-points, 2 steps) to 2.0 min (240 k-points, 7 steps) on 16 vCPUs, summing to 6.7 min.", "r²SCAN single point with band energies (14 atoms, 150 k-points, bands at 322 k-points): 22 s on 16 vCPUs (AMD EPYC).", "r²SCAN single point with density of states (14 atoms, 64 k-points, 512-point k-mesh for the density of states): 25 s on 16 vCPUs (Intel Xeon).", "r²SCAN+SOC single point with density of states (14 atoms, 64 k-points, 512-point k-mesh for the density of states): 71 s on 16 vCPUs (AMD EPYC).", "Together these used 2.8 vCPU-hours."]}}